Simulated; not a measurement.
{"series": "Loss of NMe2 from Ti(NMe2)Z3 as a radical, in the gas", "what_changes": "the ligand Z, which stays", "about": "These values are gathered from the members' own records, and the series may have further members that aren't given here. A pair of members is compared in the methods that have both. The methods disagree on it if two put it in opposite orders, each by more than any stated margin, and it's otherwise too close to tell if one is within that margin. Signs are counted likewise. A percentage is null where the mean size is within the margin. Agreement between methods doesn't show that they're right.", "quantities": [{"quantity": "the reaction's enthalpy at 298 K, in kJ/mol", "methods_and_checks": ["Single points, in Gaussian bases, on PBE0-D3(BJ) structures, with shared vibrational and spin–orbit terms. CCSD(T) is in a triple-zeta basis, with MP2's correction to quadruple zeta. A member may never have been made. The check that follows covers only the members that are marked as within it. On 30 measured transition metals' bond enthalpies (nearly all to F, Cl or methyl, and none of them to Zr or Hf), ωB97M-V is off by a mean of 18 kJ/mol (4.8%), and passes the marks that were set beforehand."], "members": [{"member": "TiCl3(NMe2) (Z = Cl)", "note": "ωB97M-V's reaction energy is 41 kJ/mol below CCSD(T)'s 333 (both electronic), so the main value is unsure.", "ωB97M-V": 280.7, "PBE0-D3(BJ)": 289.7, "r²SCAN-D4": 308.9, "ωB97M(2)": 316.2, "CCSD(T)": 321.5}, {"member": "Ti(NH2)3(NMe2) (Z = NH2, amido)", "note": "ωB97M-V's reaction energy is 34 kJ/mol below CCSD(T)'s 343 (both electronic), so the main value is unsure.", "ωB97M-V": 296.3, "PBE0-D3(BJ)": 298.2, "r²SCAN-D4": 309.8, "ωB97M(2)": 320.9, "CCSD(T)": 329.9}, {"member": "Ti(NMe2)4 (Z = NMe2, dimethylamido)", "note": "ωB97M-V's reaction energy is 34 kJ/mol below CCSD(T)'s 361 (both electronic), so the main value is unsure.", "ωB97M-V": 316.8, "PBE0-D3(BJ)": 316.2, "r²SCAN-D4": 323.8, "ωB97M(2)": 342.7, "CCSD(T)": 350.7}, {"member": "Ti(NMe2)(OH)3 (Z = OH, hydroxo)", "note": "ωB97M-V's reaction energy is 29 kJ/mol below CCSD(T)'s 318 (both electronic), so the main value is unsure.", "ωB97M-V": 277.7, "PBE0-D3(BJ)": 282.9, "r²SCAN-D4": 298.6, "ωB97M(2)": 298.9, "CCSD(T)": 306.4}, {"member": "Ti(NMe2)(OMe)3 (Z = OMe, methoxo)", "note": "ωB97M-V's reaction energy is 27 kJ/mol below CCSD(T)'s 314 (both electronic), so the main value is unsure.", "ωB97M-V": 276.3, "PBE0-D3(BJ)": 280.1, "r²SCAN-D4": 294.3, "ωB97M(2)": 297.3, "CCSD(T)": 303.4}, {"member": "Ti(NMe2)(OiPr)3 (Z = OiPr, isopropoxo)", "ωB97M-V": 287.4, "PBE0-D3(BJ)": 289.7, "r²SCAN-D4": 301.8, "ωB97M(2)": 307.0}], "agreement": {"margin": 4.0, "all methods": {"on_each_member's_sign": {"agree": 6, "disagree": 0}, "on_each_pair's_order": {"agree": 10, "disagree": 1, "too_close_to_tell": 4}}, "PBE0-D3(BJ) against ωB97M-V": {"on_each_member's_sign": {"agree": 6, "disagree": 0}, "on_each_pair's_order": {"agree": 12, "disagree": 0, "too_close_to_tell": 3}, "mean_difference": 3.6, "mean_absolute_difference_as_percent_of_the_mean_size": 1.3, "mean_absolute_difference_in_changes_between_members_as_percent_of_their_mean_size": 22.4}, "r²SCAN-D4 against ωB97M-V": {"on_each_member's_sign": {"agree": 6, "disagree": 0}, "on_each_pair's_order": {"agree": 10, "disagree": 1, "too_close_to_tell": 4}, "mean_difference": 17.0, "mean_absolute_difference_as_percent_of_the_mean_size": 5.9, "mean_absolute_difference_in_changes_between_members_as_percent_of_their_mean_size": 49.7}, "ωB97M(2) against ωB97M-V": {"on_each_member's_sign": {"agree": 6, "disagree": 0}, "on_each_pair's_order": {"agree": 12, "disagree": 1, "too_close_to_tell": 2}, "mean_difference": 24.6, "mean_absolute_difference_as_percent_of_the_mean_size": 8.5, "mean_absolute_difference_in_changes_between_members_as_percent_of_their_mean_size": 36.8}, "CCSD(T) against ωB97M-V": {"on_each_member's_sign": {"agree": 5, "disagree": 0}, "on_each_pair's_order": {"agree": 8, "disagree": 0, "too_close_to_tell": 2}, "mean_difference": 32.8, "mean_absolute_difference_as_percent_of_the_mean_size": 11.3, "mean_absolute_difference_in_changes_between_members_as_percent_of_their_mean_size": 32.7}}}, {"quantity": "the length of the bond that breaks, in Å", "methods_and_checks": ["Relaxed in PBE0-D3(BJ), in the DFT code. On 33 measured gas-phase bond lengths, PBE0-D3(BJ) is off by a mean of 0.009 Å (0.5%), and passes the marks that were set beforehand."], "members": [{"member": "TiCl3(NMe2) (Z = Cl)", "PBE0-D3(BJ)": 1.826}, {"member": "Ti(NH2)3(NMe2) (Z = NH2, amido)", "PBE0-D3(BJ)": 1.875}, {"member": "Ti(NMe2)4 (Z = NMe2, dimethylamido)", "PBE0-D3(BJ)": 1.903}, {"member": "Ti(NMe2)(OH)3 (Z = OH, hydroxo)", "PBE0-D3(BJ)": 1.874}, {"member": "Ti(NMe2)(OMe)3 (Z = OMe, methoxo)", "PBE0-D3(BJ)": 1.885}, {"member": "Ti(NMe2)(OiPr)3 (Z = OiPr, isopropoxo)", "PBE0-D3(BJ)": 1.888}]}]}